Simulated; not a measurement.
{"formula": "Rb2S", "space_group": "Fm-3m", "property": "orbital make-up of the electronic states", "method": {"name": "r²SCAN+rVV10, with Löwdin's projections of the states", "program": "our DFT code", "known_error": "In our tests on 61 crystals, our DFT code and VASP agreed within 0.05 eV on a centre and 1 point on a share nine times in ten, but another choice of orbitals often changes a share by 10 to 60% of itself, and typically moves a centre by 0.1 eV, or by 0.3 for an early metal's d and 0.7 for a metal's p."}, "notes": ["Our DFT code projects the states on free atoms' orbitals, made orthogonal by Löwdin's method, and our own script averages over energy, so counts and shares are approximate.", "A shell's centre is the mean energy of the middle 80% of its filled states, over all its element's atoms, and its marks are the means around their 10% and 90% points. Its count includes its share of the bonds, so a formally empty shell has one too.", "Energies are from the valence-band top, and states are counted down to −17 eV. A shell may have gaps between its marks, so its centre is a mean and needn't be a level. Weight in a distant band can pull a mark far out, and the centre too.", "The shares of the highest filled and the lowest empty state are means over any states that are degenerate with them. Those within 0.3 eV can differ, since a flatter band nearby can outweigh that state.", "These states are calculated without spin–orbit coupling, which would split Rb 4p.", "The remaining notes are on the crystal's structure and ground state.", "The gap in r²SCAN+rVV10 is typically 20 to 30% too narrow, by our tests."], "caution": "Some of these results are doubtful; see the notes after them.", "structure": {"cell": {"a": 7.707}, "sites": [["Rb", "8c", 0.25, 0.25, 0.25], ["S", "4a", 0, 0, 0]], "relaxed_in": "r²SCAN+rVV10", "starting_structure": "a measured one from the Crystallography Open Database"}, "values": {"filled_shells": {"Rb 4p": {"electrons_per_atom": 6.0, "centre_eV": -10.64, "lower_mark_eV": -11.1, "upper_mark_eV": -10.2}, "S 3p": {"electrons_per_atom": 5.4, "centre_eV": -0.28, "lower_mark_eV": -0.6, "upper_mark_eV": -0.1}}, "shares_within_0.3_eV_of_the_valence_band_top_percent": {"S 3p": 93, "the rest": 7}, "shares_within_0.3_eV_of_the_conduction_band_bottom_percent": {"S 3p": 4, "the rest": 96}, "shares_of_the_highest_filled_state_percent": {"S 3p": 96, "the rest": 4}, "shares_of_the_lowest_empty_state_percent": {"the rest": 100}}, "ground_state": {"method": "r²SCAN+rVV10", "program": "our DFT code", "energy_above_hull_meV_per_atom": 0, "magnetic_order": "none"}, "notes_on_the_results": {"notes": ["The highest energy at which Rb 4p holds most of the states is −10.28 eV, and the next band begins 0.20 eV above that.", "The rest of the states lies in shells that aren't named, such as most elements' outer s, or in no orbital, as between the atoms. At the conduction-band bottom it is so large that the named shells are a poor description. Most metals' empty p shells aren't projected on, so their neighbours' counts and shares take in part of that weight."]}, "run_times": {"this_property": ["Our DFT code, r²SCAN+rVV10 single point with density of states (3 atoms, 6×6×6 k-mesh, 13×13×13 k-mesh for the density of states): 9 s on 4 vCPUs (AMD EPYC)."]}}